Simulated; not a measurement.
{"formula": "Zr2V3Ni", "space_group": "P6_3/mmc", "property": "orbital make-up of the electronic states", "method": {"name": "r²SCAN, with Löwdin's projections of the states", "program": "our DFT code", "known_error": "In our tests on 61 crystals, our DFT code and VASP agreed within 0.05 eV on a centre and 1 point on a share nine times in ten, but another choice of orbitals often changes a share by 10 to 60% of itself, and typically moves a centre by 0.1 eV, or by 0.3 for an early metal's d and 0.7 for a metal's p."}, "notes": ["Our DFT code projects the states on free atoms' orbitals, made orthogonal by Löwdin's method, and our own script averages over energy, so counts and shares are approximate.", "A shell's centre is the mean energy of the middle 80% of its filled states, over all its element's atoms, and its marks are the means around their 10% and 90% points. Its count includes its share of the bonds, so a formally empty shell has one too.", "Energies are from the Fermi level, and states are counted down to −12 eV, or −17 for Zr 4d and V 3d. A shell may have gaps between its marks, so its centre is a mean and needn't be a level. Weight in a distant band can pull a mark far out, and the centre too.", "Densities of states are of both spins, and are converged to about 5%, except beside narrow peaks and in dips. Those at the Fermi level are averaged over about 0.1 eV, so beside a steep edge they take in its tail.", "The rest of the states lies in shells that aren't named, such as most elements' outer s, or in no orbital, as between the atoms. Most metals' empty p shells aren't projected on, so their neighbours' counts and shares take in part of that weight."], "caution": "The crystal's structure or ground state is in some doubt; see the notes after the results.", "structure": {"cell": {"a": 5.07, "c": 8.585}, "sites": [["Zr", "4f", "1/3", "2/3", 0.058], ["V", "6h", 0.8304, 0.6608, 0.25], ["Ni", "2a", 0, 0, 0]], "relaxed_in": "r²SCAN", "starting_structure": "a calculated one, made by putting other elements into a structure from the Materials Project or the Crystallography Open Database and relaxing it with the learned potential PET-OMat"}, "values": {"filled_shells": {"Zr 4d": {"electrons_per_atom": 3.2, "centre_eV": -1.58, "lower_mark_eV": -3.4, "upper_mark_eV": -0.4}, "V 3d": {"electrons_per_atom": 4.0, "centre_eV": -1.3, "lower_mark_eV": -3.0, "upper_mark_eV": -0.3}, "Ni 3d": {"electrons_per_atom": 8.7, "centre_eV": -2.36, "lower_mark_eV": -3.2, "upper_mark_eV": -1.3}}, "states_at_the_fermi_level_per_eV_per_atom": 0.78, "mean_states_per_eV_per_atom_in_ranges_from_the_fermi_level": {"−1.5 to 0 eV": 1.56, "−0.3 to 0 eV": 1.03, "0 to 0.3 eV": 0.86, "0 to 1.5 eV": 0.99}, "shares_at_the_fermi_level_percent": {"V 3d": 54, "Zr 4d": 27, "Ni 3d": 8, "the rest": 12}, "states_at_the_fermi_level_per_eV_per_atom_of_its_element": {"Zr 4d": 0.63, "V 3d": 0.83, "Ni 3d": 0.38}}, "ground_state": {"method": "r²SCAN", "program": "our DFT code", "energy_above_hull_meV_per_atom": 27, "magnetic_order": "antiferromagnetic"}, "notes_on_the_results": {"notes": ["Within 1.5 eV of the Fermi level the density of states, per eV and atom and averaged over about 0.1 eV, is highest (1.92) at −1.35 eV. It stays above half of that from −1.98 to −0.12 eV, which reaches beyond those 1.5 eV. Within 1.5 eV of the Fermi level it is lowest (0.34) at the upper end of that range.", "The remaining notes are on the crystal's structure and ground state.", "DFT often gives a metal weak moments that the real one lacks, so this one's may not be real.", "In its magnetic order, a distortion strains the crystal by up to 0.3%, which is averaged out in the structure that is given."]}, "run_times": {"this_property": ["Our DFT code, r²SCAN single point with density of states (24 atoms, 112 k-points, 832-point k-mesh for the density of states, spin-polarised): 5.0 min on 16 vCPUs (Intel Xeon)."]}}